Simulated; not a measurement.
{"material": "amorphous Si₆₁Ca₁₅Mg₁₃B₁₁ oxynitride with 45% N", "nominal_atomic_percent": {"B": 4.66, "Ca": 6.36, "Mg": 5.51, "N": 25.93, "O": 31.69, "Si": 25.86}, "how_its_cells_were_made": "The learned potential PET-MAD-S 1.6 cooled 6 melts of about 100 atoms (starting temperature 3600 to 4300 K) at 99 to 120 K/ps, with its pressure corrected to DFT's, to 45% of their starting temperature, and then to 300 K in a few ps. VASP, in r²SCAN+rVV10 without spin, then relaxed each glass's atoms and volume at 0 K. Springs kept the hot anions from pairing. So fast a quench leaves more disorder than a real glass has, and the composition may really crystallise or unmix.", "caution": "Some of these results are doubtful; see the notes after them.", "cell": "Number 4 of 6. One cell's values scatter about the glass's.", "atoms_in_the_cell": {"B": 5, "Ca": 7, "Mg": 5, "N": 27, "O": 33, "Si": 27}, "structure": {"method": "A learned potential's quench, last relaxed in r²SCAN+rVV10 by our DFT code.", "cubic_cell_side_angstrom": 10.864, "positions_angstrom": {"B": [[2.14, 4.32, 3.9], [2.14, 2.24, 6.74], [3.02, 7.79, 9.42], [9.85, 6.87, 7.19], [5.7, 10.62, 7.34]], "Ca": [[6.08, 0.15, 0.26], [9.69, 10.72, 10.56], [9.6, 3.16, 6.99], [8.75, 9.17, 6.12], [5.92, 6.91, 8.26], [2.09, 2.62, 1.75], [5.14, 2.51, 7.76]], "Mg": [[0.07, 7.77, 1.59], [6.62, 0.88, 3.79], [1.64, 2.45, 9.08], [7.64, 2.47, 9.7], [0.94, 6.8, 4.88]], "N": [[8.77, 3.62, 2.81], [9.94, 7.04, 5.79], [7.73, 6.21, 9.69], [3.43, 3.5, 3.5], [1.56, 6.38, 1.16], [3.89, 8.24, 1.84], [9.83, 7.89, 8.14], [1.65, 7.67, 8.94], [3.24, 5.88, 7.53], [2.28, 5.26, 4.94], [9.03, 5.89, 1.46], [0.07, 4.04, 0.85], [9.67, 0.12, 7.48], [0.77, 2.05, 7.12], [6.74, 7.0, 1.47], [4.33, 5.85, 2.12], [6.25, 3.9, 3.11], [1.33, 9.09, 2.56], [6.97, 10.48, 7.03], [6.9, 4.12, 0.48], [2.69, 1.74, 5.47], [3.75, 8.42, 8.25], [3.66, 6.79, 10.25], [7.67, 6.28, 4.01], [8.46, 4.38, 5.42], [4.49, 0.15, 7.74], [4.85, 4.48, 9.31]], "O": [[3.19, 10.19, 4.1], [0.84, 10.62, 5.6], [4.36, 3.45, 1.09], [1.0, 4.01, 3.15], [9.26, 3.92, 9.52], [5.71, 7.94, 3.76], [7.91, 10.31, 3.95], [9.66, 5.51, 7.65], [3.44, 10.84, 1.63], [10.28, 5.79, 3.65], [2.0, 7.92, 6.0], [7.82, 0.41, 9.54], [10.61, 8.64, 10.72], [10.83, 1.92, 9.95], [6.94, 7.61, 6.29], [4.42, 3.81, 5.94], [7.7, 9.89, 1.19], [2.94, 2.79, 7.69], [1.25, 0.89, 3.27], [2.76, 1.76, 10.55], [10.62, 6.09, 9.98], [5.32, 1.67, 4.83], [1.99, 4.62, 9.82], [1.06, 0.2, 0.76], [9.9, 10.69, 2.21], [1.7, 10.56, 8.04], [5.0, 6.15, 5.46], [6.78, 1.58, 1.97], [3.23, 10.08, 10.05], [5.74, 2.14, 10.06], [9.1, 8.28, 2.73], [7.71, 2.17, 7.75], [8.74, 2.3, 0.57]], "Si": [[9.15, 5.85, 4.94], [0.94, 5.31, 0.05], [2.03, 0.38, 4.68], [3.0, 9.48, 2.6], [3.43, 5.32, 9.19], [0.64, 10.58, 2.29], [8.15, 6.96, 2.45], [3.66, 5.27, 5.93], [0.42, 0.39, 7.1], [7.52, 5.76, 0.44], [3.25, 10.09, 8.37], [7.52, 3.02, 1.75], [10.16, 4.63, 2.4], [4.69, 4.22, 2.53], [5.36, 3.61, 10.64], [4.04, 2.6, 4.86], [7.63, 4.32, 3.95], [10.01, 3.02, 10.72], [8.1, 0.55, 7.92], [9.17, 5.57, 9.2], [8.52, 9.85, 2.54], [2.62, 0.28, 0.23], [6.29, 7.01, 4.98], [0.03, 7.8, 9.39], [2.52, 7.5, 7.4], [3.21, 6.76, 1.1], [5.27, 7.29, 2.32]]}}, "density": {"method": "The volume that VASP's r²SCAN+rVV10 gave after the learned potential's quench.", "known_error": "It was 4% from the measured density (root mean square) in 45 oxide glasses and dense films.", "g_per_cm3": 2.75}, "thermal_conductivity": {"method": "Calculated by the harmonic theory of Allen and Feldman, in r²SCAN+rVV10 without spin, by our plane-wave PAW DFT code. That relaxed the cell's atoms again at its volume, to 0.003 eV/Å, and found its force constants by perturbation theory, at 500 eV and Γ. They were interpolated to 4×4×4 wavevectors, with the long-ranged forces of the Born charges. A mode's diffusivity sums its couplings to the others by the heat flux, and we gave that sum's delta function a Gaussian's standard deviation of 1.5 meV, which is four spacings of the lower half of the modes. The modes have Bose–Einstein statistics, and the structure is frozen at every temperature. Anharmonicity, the long free paths of sound waves, any electrons' heat and a film's interfaces are left out.", "known_error": "It usually reads low, and it failed its check on films. For about 55 bulk oxide glasses at room temperature, it gave a median 0.8 of the measured value, and 0.65 to 1.1 for eight in ten. About a quarter of those were measured as diffusivities, which we multiplied by our own heat capacities. For 19 oxide and nitride films the median was 0.8 too, but that range was 0.5 to 1.6, and it predicted the changes between one laboratory's films no better than assuming none. In–Zn and In–Ga–Zn oxides read 0.45 to 0.75, and no oxide of Hf or Zr could be checked. Other temperatures are nearly unchecked, and the cold values can be much lower still, as Si₃N₄'s was at 100 K.", "at_300_k_w_per_m_k": 0.932, "along_x_y_and_z_at_300_k_w_per_m_k": [0.974, 0.768, 1.05], "by_temperature_w_per_m_k": {"100 K": 0.419, "150 K": 0.613, "200 K": 0.754, "250 K": 0.856, "300 K": 0.932, "400 K": 1.03, "500 K": 1.1, "600 K": 1.14}}, "dielectric_response": {"method": "Perturbation theory in r²SCAN+rVV10 by our DFT code, on a shifted 2×2×2 mesh, with the ions' part from the harmonic modes at Γ. One soft mode can dominate that part in a cell.", "known_error": "These weren't themselves checked against measurements. In 356 oxide cells both constants were a median 2% above those of a method in VASP, whose static constant erred by about 25% against measured oxides. That one was 1.6 to 1.8 times too high for five of nine films with much La or Zr, and only 0.4 to 0.6 of the four highest measured constants, those of Nb₂O₅, SrTa₂O₆, LaLuO₃ and a bismuth borate.", "electronic_dielectric_constant": 3.12, "static_dielectric_constant": 8.5, "mean_born_charges_e": {"B": 1.87, "Ca": 2.45, "Mg": 2.05, "N": -2.17, "O": -1.86, "Si": 3.09}}, "notes_on_the_results": {"caution": ["In this cell, as last relaxed in r²SCAN+rVV10 by our DFT code, boron has only two neighbours within 2 Å at 1 of 5 sites. The learned potential's fast quench often leaves such atoms, which a real glass needn't have. In r²SCAN+rVV10, cells with them typically have a harmonic mode at 1,800 to 2,100 cm⁻¹, which cells without them lack."]}, "run_times": ["r²SCAN+rVV10 relaxation, perturbation theory with a field and Allen–Feldman sums in our DFT code (104 atoms): 464 s on 16 vCPUs (Intel Xeon)."]}